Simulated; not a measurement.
{"formula": "Al11O15N", "space_group": "P1", "property": "point defect", "of": {"defect": "C on O's site", "site": ["O", "1a", 0.7754, 0.7425, 0.9853]}, "method": {"name": "r²SCAN supercell at one k-point, searched from several starting structures in PBEsol, relaxed in VASP, given its energies by single points in our DFT code, corrected for its size, and set against HSE06's band edges", "program": "VASP 6.6.1 for the supercells' structures, with our DFT code for their energies, our DFT code for the band edges and the permittivity, and pydefect 0.10.1 for the correction", "known_error": "Twenty-four acceptors' levels were 0.26 eV from measured ones on average, and mostly too deep; formation energies were 0.5 eV off for Schottky and Frenkel pairs, nearly all in halides, and a like calculation of neutral oxygen vacancies was 0.8 eV off. All those tests but the oxygen vacancies' had VASP's energies for the supercells, and not our DFT code's. The cells weren't relaxed again in our DFT code, which would usually change the energies only slightly. A capture's relaxation and emission peak are more sensitive to that."}, "notes": ["Charges from +4 to −2 were calculated, in a supercell of 108 atoms whose images lie 11.1 Å apart. There, at one mean-value k-point, away from Γ, VASP relaxed 24 defect structures with PBEsol, and then, with r²SCAN, the best at each charge that the defect held. A relaxation stops, often at its first step in the second functional, once it is predicted to gain under 4 meV more in the first or 8 meV in the second, and that gain is counted. One that runs out of steps may have up to 50 meV left. The size correction (after Kumagai and Oba) uses a static permittivity of 8.5 to 9.1 by axis. Of three sites it is on the one that is lowest at a charge of −2, by 0.38 and 1.53 eV in PBEsol. Its other charges were started only there, and on another site its levels may differ. Of the 15 sites that O has, only three were calculated.", "But for a few atoms, the crystal's cell is nearly 2 copies of a smaller one. The smaller cell's bands and phonon branches are folded into this one's zone, so a gap may be direct, or a state or mode lie at Γ, only by that folding.", "The remaining notes are on the crystal's structure and ground state.", "The gap in r²SCAN is typically 20 to 30% too narrow, by our tests."], "caution": "Some of these results are doubtful; see the notes after them.", "values": {"host_band_gap_eV": 5.96, "stable_charges": null, "transition_levels": [{"charges": "+4/+2", "above_valence_band_eV": null, "below_conduction_band_eV": null}, {"charges": "+2/+1", "above_valence_band_eV": null, "below_conduction_band_eV": null}, {"charges": "+1/0", "above_valence_band_eV": 2.33, "below_conduction_band_eV": 3.63}, {"charges": "0/-1", "above_valence_band_eV": 2.59, "below_conduction_band_eV": 3.37}, {"charges": "-1/-2", "above_valence_band_eV": 3.79, "below_conduction_band_eV": 2.17}], "formation_energy_with_fermi_level_at_valence_band_top_eV": {"+4": -2.78, "+3": -0.36, "+2": null, "+1": 1.98, "0": 4.3, "-1": 6.89, "-2": 10.68}, "formation_energy_with_fermi_level_in_mid_gap_eV": 3.92, "growth_for_these_energies": {"favours_the_defect": "most", "chemical_potentials_from_elements_at_0_K_eV": {"C": 0.0, "O": -5.25}, "in_equilibrium_with": ["the phases into which the crystal would decompose, in its place", "elemental C", "solid Al₂O₃ from the Materials Project", "solid Al₄CO₄ from the Materials Project"]}, "unpaired_electrons": {"+4": 0, "+2": 0, "+1": 1, "0": 0, "-1": 1, "-2": 0}, "capture_of_a_carrier": {"charge_before": 0, "captures": "electron", "zero_phonon_line_eV": 3.37, "relaxation_energy_eV": null, "mean_phonon_energy_meV": null, "huang_rhys_factor": null, "classical_barrier_to_nonradiative_capture_eV": null, "emission_peak_if_radiative_eV": null, "emission_width_at_300_K_eV": null}}, "structure": {"cell": {"a": 5.58, "b": 5.642, "c": 7.872, "alpha": 89.85, "beta": 88.84, "gamma": 89.77}, "sites": [["Al", "1a", 0, 0, 0], ["Al", "1a", 0.0009, 0.4875, 0.0002], ["Al", "1a", 0.0145, 0.2455, 0.6168], ["Al", "1a", 0.0311, 0.7396, 0.3555], ["Al", "1a", 0.2668, 0.2421, 0.2382], ["Al", "1a", 0.2721, 0.7498, 0.7372], ["Al", "1a", 0.5007, 0.745, 0.1191], ["Al", "1a", 0.5196, 0.236, 0.8568], ["Al", "1a", 0.5343, 0.002, 0.4844], ["Al", "1a", 0.5328, 0.4884, 0.4743], ["Al", "1a", 0.7596, 0.7499, 0.738], ["O", "1a", 0.0163, 0.9745, 0.7453], ["O", "1a", 0.0171, 0.5157, 0.7461], ["O", "1a", 0.035, 0.4869, 0.2278], ["O", "1a", 0.0365, 0.9951, 0.2283], ["O", "1a", 0.242, 0.7405, 0.978], ["O", "1a", 0.2484, 0.2436, 0.9927], ["O", "1a", 0.2812, 0.2465, 0.4818], ["O", "1a", 0.283, 0.7342, 0.4968], ["O", "1a", 0.497, 0.4889, 0.245], ["O", "1a", 0.4975, 0.9958, 0.2508], ["O", "1a", 0.5161, 0.5079, 0.7297], ["O", "1a", 0.7531, 0.2488, 0.4987], ["O", "1a", 0.7619, 0.7383, 0.4896], ["O", "1a", 0.7754, 0.7425, 0.9853], ["O", "1a", 0.7877, 0.2458, 0.972], ["N", "1a", 0.5149, 0.9737, 0.727]], "relaxed_in": "r²SCAN", "starting_structure": "a calculated one from the Materials Project"}, "ground_state": {"method": "r²SCAN", "program": "our DFT code", "energy_above_hull_meV_per_atom": 53, "magnetic_order": "none"}, "notes_on_the_results": {"notes": ["Aligned by the mean electrostatic potential, HSE06's valence-band top lies 0.82 eV below r²SCAN's, and its conduction-band bottom 0.07 eV above r²SCAN's, whose gap is 5.06 eV with the supercell's settings. Unless it is said below, a deep level stays put while those edges move, so its depth changes by that edge's shift.", "The formation energies and levels are from single points in our DFT code with r²SCAN, at the same k-point, on the structures that VASP relaxed: the perfect cell's and the defect's at charges of +4, +3, +2, +1, 0, −1 and −2. The elements' energies are our DFT code's too, as the chemical potentials are. The structures, the spins, the orbitals that decide which states count and the relaxation that follows a capture are VASP's. So are r²SCAN's own gap and band edges above.", "At a charge of −2, it has 4 Al at 1.81 to 1.88 Å, where O had 4 Al at 1.84 to 1.95 Å. At a charge of −1, with one unpaired electron and 56% of the atoms' spin on one C, it has 4 Al at 1.85 to 1.97 Å, where O had 4 Al at 1.84 to 1.95 Å. At a charge of 0, it has 1 N at 1.81 Å and 4 Al at 1.88 to 2.17 Å, where O had 4 Al at 1.84 to 1.95 Å, and lies 0.5 Å off the site. At a charge of +1, with one unpaired electron and 64% of the atoms' spin on one C, it has 1 N at 1.57 Å and 2 Al at 1.91 to 1.96 Å, where O had 4 Al at 1.84 to 1.95 Å (of which 2 Al are now 2.13 to 2.51 Å away), and lies 0.7 Å off the site. At a charge of +4, it has 1 O at 1.31 Å, 1 N at 1.38 Å and 1 Al at 1.96 Å, where O had 4 Al at 1.84 to 1.95 Å (of which 3 Al are now 2.25 to 3.21 Å away), and lies 1.2 Å off the site, and one Al atom has moved 2.5 Å off its site.", "These energies put the crystal 53 meV per atom above its competing phases of other formulas, so it is taken as level with them, which narrows the chemical potentials' range or fixes them.", "At a charge of 0 the defect can capture an electron from the conduction-band bottom, which frees 3.37 eV. The energy that the atoms then give to phonons is uncertain, since before they move the captured carrier may lie partly in a band, so it isn't given, and nor is what follows from it. Any error in HSE06's gap passes into these energies.", "The closed shell at a charge of +2 came out unstable beside a stable open one, from whose structure it wasn't started. So a lower form or spin of it may have been missed, and its energy and levels aren't settled.", "These numbers aren't settled, and are only for information. The charges that came out stable are +4, +1, 0, −1 and −2. With the Fermi level at the valence-band top, the formation energy came out at 0.79 eV at a charge of +2. Counted from the valence-band top, the runs put the level (+4/+1) at 1.58 eV.", "N₂ and O₂ are taken as no richer than at 1000 K and 1 bar, and all else is at 0 K. With the Fermi level less than 0.69 eV above the valence-band top, or less than 0.62 eV below the conduction-band bottom, its energy is below zero, so it would form until it had pushed the Fermi level back. No growth is in equilibrium with so unstable a crystal. Its own atoms' chemical potentials are on average 0.05 eV higher than those that are used, and one element's may be many times that, which would shift the formation energies, but not the levels.", "The size correction reaches 3.0 eV, so the energy at a charge of +4 and +3 is less sure. Its structure at a charge of +2 isn't described here, and may differ by bonds that are broken or made. No charge more positive than +4 was calculated, though it may reach one, so a level may be missing, and the formation energy too high. Only the nearest neighbours are listed, so longer bonds may be left out. HSE06 often makes so wide a gap too narrow, by a few tenths of an eV or, in the widest, by over 2 eV, so levels may lie further from one edge or both than is given, and one just inside the true gap may be missed. The edges' error also passes into the formation energies of charged states, and of those with a shallow or localised carrier."]}, "run_times": {"this_property": ["Our DFT code, r²SCAN single point (27 atoms, 36 k-points): 31 s on 4 vCPUs (Intel Xeon Platinum 8375C).", "Our DFT code, HSE06 single point with band energies (27 atoms, 24 k-points, bands at 1 k-point): 1.7 min on 16 vCPUs (AMD EPYC).", "Our DFT code, r²SCAN single point with band energies (27 atoms, 72 k-points, bands at 4 k-points): 13 s on 16 vCPUs (AMD EPYC).", "Our DFT code, r²SCAN DFPT Γ-point phonons, permittivity and Born charges with their ground state (27 atoms, 36 k-points, further k-points of its own for the field's response): 62 s on 16 vCPUs (AMD EPYC).", "pydefect, finite-size charge corrections, 30 runs: 2 to 4 s each on 4 vCPUs, summing to 71 s.", "Our DFT code, r²SCAN single point, 8 runs (108 atoms, 1 k-point): from 37 s to 67 s (spin-polarised, charged cell) on 4 vCPUs (Intel Xeon), summing to 6.6 min.", "Its runs, timed or not, include those on the perfect crystal, and any on an element, but not those behind its hull of competing phases."]}}